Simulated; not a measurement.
{"formula": "Ca2SnBr6", "space_group": "R-3m", "property": "refractive index and optical absorption", "method": {"name": "r²SCAN+rVV10 by independent particles, moved to HSE06's gap, without excitons, local fields, phonons or spin–orbit coupling", "program": "dft", "known_error": "In our tests on 54 crystals with direct gaps over 1.2 eV, it missed the refractive index measured below the gap by 3% on average, while Abbe numbers were about a quarter too high, and absorption near the edge was often only half the measured."}, "notes": ["Local fields would lower the index and the absorption most for light polarised perpendicular to its layers. In our tests on four layered semiconductors, that index less the one within the layers was 0.2 to 0.6 too high, so a large birefringence may be half the real one, and a small one many times too small or of the wrong sign.", "The onsets share the error of HSE06's gap. In our tests on 31 oxides and halides of Zn, Cd, Ga, In, Ge, Sn or Sb, HSE06's gap was nearly always narrower than the measured one, by 0.55 eV on average.", "Coordinates of k are in the reciprocal axes of the conventional cell.", "The remaining notes are on the crystal's structure and ground state.", "The gap of a halide in r²SCAN+rVV10 is typically 25 to 35% too narrow, by our tests."], "caution": "Some of these results are doubtful; see the notes after them.", "values": {"refractive_index_at_long_wavelengths": 1.98, "electronic_permittivity": 3.91, "refractive_index_at_589_nm": 2.06, "refractive_index_at_589_nm_by_polarisation": {"across c": 2.07, "along c": 2.02}, "birefringence_at_long_wavelengths": 0.045, "birefringence_at_589_nm": 0.051, "abbe_number": 16, "onset_of_direct_absorption_at_1_per_μm_eV": 3.3, "onset_above_band_gap_eV": 0.26, "onset_of_direct_absorption_at_10_per_μm_eV": 4.22, "direct_absorption_at_589_nm_per_μm": 0, "efficiency_of_an_ideal_solar_cell_0.5_μm_thick_by_direct_absorption_percent": 1.9}, "structure": {"cell": {"a": 4.246, "c": 56.583}, "sites": [["Ca", "6c", 0, 0, 0.445], ["Sn", "3a", 0, 0, 0], ["Br", "6c", 0, 0, 0.0843], ["Br", "6c", 0, 0, 0.1943], ["Br", "6c", 0, 0, 0.3032]], "relaxed_in": "r²SCAN+rVV10", "starting_structure": "a calculated one, made by putting other elements into a structure from the Materials Project or the Crystallography Open Database and relaxing it with the learned potential PET-OMat"}, "ground_state": {"method": "r²SCAN+rVV10", "program": "dft", "energy_above_hull_meV_per_atom": 19, "magnetic_order": "none"}, "notes_on_the_results": {"notes": ["Every transition is moved up by 0.49 eV, which makes the least direct gap 3.26 eV, as in HSE06. The band gap in HSE06 is 3.03 eV, and without phonons nothing is absorbed between the two.", "The transition across r²SCAN+rVV10's least direct gap, at the zone-boundary point k = (0, 0, 1.5), is weak: its Kane energy 2|p|²/m is 0.57 eV, as a mean over polarisations (0.00 across c and 1.7 along c). The first transition at that point whose mean Kane energy is 1 eV or more lies 1.48 eV higher.", "Some polarisation reaches 1 per μm at 3.26 eV, and at 3.66 eV all of them do, a spread of 0.40 eV. By axis, it is first reached at 3.66 eV across c and 3.26 eV along c.", "Up to 10 eV, the mean ε₂, smoothed by 0.1 eV, has peaks of 5.4 at 5.5 eV, 6.3 at 6.7 eV and 4.3 at 8.9 eV.", "Sunlight (AM1.5G) offers 1.7 mA/cm² above the band gap of 3.03 eV, of which a film 500 nm thick on a mirror, with no reflection at its front, absorbs 0.7 by direct transitions. With only the radiative loss of a perfect absorber with that gap, a film's efficiency would be 1.9%.", "Spin–orbit coupling, which is left out, narrows the least direct gap by 0.09 eV, and may move the onsets by as much."]}, "run_times": {"this_property": ["HSE06 single point with band energies (9 atoms, 49 k-points, bands at 6 k-points): 15 s on 16 vCPUs (AMD EPYC).", "r²SCAN+rVV10 single point with independent-particle optics (9 atoms, 64 k-points, 100 bands, k·p interpolation between the k-points): 52 s on 4 vCPUs (Intel Xeon).", "r²SCAN+rVV10 single point with independent-particle optics (9 atoms, 64 k-points, 1 k-point for the optics, 32 empty bands): 23 s on 4 vCPUs (Intel Xeon).", "Together these used 9.0 vCPU-minutes."]}}